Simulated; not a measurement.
{"formula": "Na3Sr3AlAs4", "space_group": "P6_3mc", "property": "relaxed structure and formation energy", "method": {"name": "r²SCAN+rVV10", "program": "dft"}, "notes": ["A learned potential took the relaxation's first steps, and DFT finished it. No distortion of lower symmetry was looked for, except any that an order of spins or orbitals brings, so the crystal may be unstable against one.", "The hull is built from a list of measured and predicted phases of these elements, in the same method. Most of those were relaxed by a learned potential and then loosely by DFT, which in a few left the potential's cell as it was.", "A label such as As1 counts that element's sites, in the structure's order.", "The formation energy is relative to bcc Na, fcc Sr (ferromagnetic in r²SCAN+rVV10, unlike the real metal; the moments lower that metal by about 8 meV per Sr atom), fcc Al and grey As.", "Our list of phases has no other structure of this formula, so none was compared.", "The gap in r²SCAN+rVV10 is typically 20 to 30% too narrow, by our tests."], "structure": {"cell": {"a": 9.569, "c": 7.526}, "sites": [["Na", "6c", 0.1344, 0.8656, 0], ["Sr", "6c", 0.4764, 0.5236, 0.3325], ["Al", "2b", "1/3", "2/3", 0.7085], ["As", "2b", "1/3", "2/3", 0.047], ["As", "6c", 0.1895, 0.8105, 0.6128]], "relaxed_in": "r²SCAN+rVV10", "before_relaxation": {"source": "a guess, made by putting other elements into another crystal's structure, and relaxing or resizing it with learned potentials", "space_group": "P6_3mc", "cell": {"a": 9.627, "c": 7.547}, "sites": [["Na", "6c", 0.135, 0.865, 0], ["Sr", "6c", 0.4762, 0.5238, 0.3321], ["Al", "2b", "1/3", "2/3", 0.7113], ["As", "2b", "1/3", "2/3", 0.0479], ["As", "6c", 0.1904, 0.8096, 0.613]]}}, "values": {"formation_energy_eV_per_atom": -1.047, "energy_above_hull_meV_per_atom": 0, "cohesive_energy_eV_per_atom": 3.34, "band_gap_eV": 1.15, "gap_is_direct": true, "least_direct_gap_eV": 1.15, "density_g_per_cm3": 3.66, "volume_Å3_per_atom": 27.13, "magnetic_order": "none", "dimensions_of_bonding": 3, "is_polar": true, "nearest_neighbours_Å": {"Al–As": 2.49, "Na–As": 2.92, "Sr–As": 3.18}, "neighbours": {"Na": "4 As (2 at 2.92, 1 at 3.05 and 1 at 3.32 Å) [NaAs₄, with angles of 79, 101, 110 and 137°]", "Sr": "6 As at 3.18 to 3.54 Å, 1 Al at 3.29 Å and 2 Na at 3.46 Å [SrAs₆ octahedron, uneven bonds, angles 72 to 100°]", "Al": "4 As (3 at 2.49 and 1 at 2.55 Å) [AlAs₄ tetrahedron]", "As1": "1 Al at 2.55 Å, 6 Sr (3 at 3.20 and 3 at 3.54 Å) and 3 Na at 3.32 Å", "As2": "1 Al at 2.49 Å, 3 Na (2 at 2.92 and 1 at 3.05 Å) and 4 Sr (2 at 3.18 and 2 at 3.29 Å)"}, "shortest_distances_of_other_pairs_Å": {"Sr–Sr": 3.84, "Na–Na": 3.86, "Na–Al": 3.96}, "lowest_mixture_of_other_formulas": [{"formula": "NaSrAs", "space_group": "P-62m", "share_of_atoms": 0.545, "formation_energy_eV_per_atom": -1.074, "structure_is_from": "the Materials Project"}, {"formula": "Sr3Al2As4", "space_group": "C2/c", "share_of_atoms": 0.273, "formation_energy_eV_per_atom": -1.171, "structure_is_from": "the Materials Project"}, {"formula": "Na3AlAs2", "space_group": "Ibam", "share_of_atoms": 0.182, "formation_energy_eV_per_atom": -0.647, "structure_is_from": "the Materials Project"}], "energy_above_that_mixture_meV_per_atom": -25}, "notes_on_the_results": {"notes": ["Through its 4 As, Na shares faces with 2 Sr, edges with 2 Sr and 1 Al, and corners with 8 Na (Na–As–Na 83 to 119°), 8 Sr and 2 Al. Through its 6 As, Sr shares faces with 2 Na, 2 Sr and 1 Al, edges with 2 Na, 4 Sr and 1 Al, and corners with 8 Na, 8 Sr (Sr–As–Sr 129 to 141°) and 1 Al. Through its 4 As, Al shares faces with 3 Sr, edges with 3 Na and 3 Sr, and corners with 6 Na and 3 Sr.", "The relaxed crystal is itself among the listed phases, one built by analogy with a form of Na₃Sr₃AlP₄.", "No moments survive from a start with parallel spins.", "The band gap is direct, at Γ."], "on_the_method": {"known_error": "On compounds with a large volume per atom in our tests, it missed measured formation enthalpies by 0.06 eV per atom and volumes by 1.7% on average. Its competing phases and elements may have used any of our builds. Put on one zero, their energies agreed within 0.13 meV per atom in nine of ten, but about one magnetic run in fifty ended in another state."}}, "run_times": {"relaxation_and_ground_state": ["The learned potential PET-MAD, first guess at the structure, which DFT may not use (22 atoms): 10 s on 4 vCPUs (AMD EPYC).", "r²SCAN+rVV10 single point, 2 runs (22 atoms): 54 s (3×3×3 k-mesh, spin-polarised) and 62 s (80 k-points) on 4 vCPUs (Intel Xeon).", "r²SCAN+rVV10 relaxation (22 atoms, 3×3×3 k-mesh, 5 steps): 15 s on 16 vCPUs (Intel Xeon).", "r²SCAN+rVV10 single point with band energies (22 atoms, 3×3×3 k-mesh, bands at 40 k-points): 29 s on 16 vCPUs (Intel Xeon).", "r²SCAN+rVV10 single point with band energies (22 atoms, 3×3×3 k-mesh, bands at 3 k-points): 38 s on 4 vCPUs (Intel Xeon).", "Together these used 23 vCPU-minutes."]}}